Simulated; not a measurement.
{"formula": "Cs2CdBr3Cl", "space_group": "Immm", "property": "relaxed structure and formation energy", "method": {"name": "r²SCAN+rVV10", "program": "dft"}, "notes": ["A learned potential took the relaxation's first steps, and DFT finished it. No distortion of lower symmetry was looked for, except any that an order of spins or orbitals brings, so the crystal may be unstable against one.", "The hull is built from a list of measured and predicted phases of these elements, in the same method. Most of those were relaxed by a learned potential and then loosely by DFT, which in a few left the potential's cell as it was.", "A label such as Br1 counts that element's sites, in the structure's order.", "The formation energy is relative to bcc Cs, hcp Cd, solid Br₂ and Cl₂ molecules.", "Our list of phases has no other structure of this formula, so none was compared.", "The gap of a halide in r²SCAN+rVV10 is typically 25 to 35% too narrow, by our tests."], "structure": {"cell": {"a": 5.298, "b": 5.478, "c": 17.569}, "sites": [["Cs", "4i", 0, 0, 0.3604], ["Cd", "2a", 0, 0, 0], ["Br", "2d", 0.5, 0, 0.5], ["Br", "4i", 0, 0, 0.1564], ["Cl", "2b", 0, 0.5, 0.5]], "relaxed_in": "r²SCAN+rVV10", "before_relaxation": {"source": "a calculated one from the Alexandria database", "space_group": "Immm", "cell": {"a": 5.462, "b": 5.62, "c": 17.835}, "sites": [["Cs", "4i", 0, 0, 0.3613], ["Cd", "2a", 0, 0, 0], ["Br", "2d", 0.5, 0, 0.5], ["Br", "4i", 0, 0, 0.1544], ["Cl", "2b", 0, 0.5, 0.5]]}}, "values": {"formation_energy_eV_per_atom": -1.748, "energy_above_hull_meV_per_atom": 6, "cohesive_energy_eV_per_atom": 2.98, "band_gap_eV": 3.17, "gap_is_direct": false, "least_direct_gap_eV": 3.45, "density_g_per_cm3": 4.26, "volume_Å3_per_atom": 36.43, "magnetic_order": "none", "dimensions_of_bonding": 3, "is_polar": false, "nearest_neighbours_Å": {"Cd–Cl": 2.65, "Cd–Br": 2.74, "Cs–Br": 3.58}, "neighbours": {"Cs": "7 Br (1 at 3.58, 2 at 3.61 and 4 at 3.82 Å) and 2 Cl at 3.68 Å", "Cd": "2 Cl at 2.65 Å and 4 Br (2 at 2.74 and 2 at 2.75 Å) [CdCl₂Br₄ octahedron]", "Br1": "2 Cd at 2.74 Å (180° apart) and 4 Cs at 3.61 Å", "Br2": "1 Cd at 2.75 Å and 5 Cs (1 at 3.58 and 4 at 3.82 Å)", "Cl": "2 Cd at 2.65 Å (180° apart) and 4 Cs at 3.68 Å"}, "lowest_mixture_of_other_formulas": [{"formula": "Cs2CdBr2Cl2", "space_group": "I4/mmm", "share_of_atoms": 0.5, "formation_energy_eV_per_atom": -1.849, "structure_is_from": "Alexandria"}, {"formula": "CsCdBr3", "space_group": "P6_3/mmc", "share_of_atoms": 0.357, "formation_energy_eV_per_atom": -1.498, "structure_is_from": "the Materials Project"}, {"formula": "CsBr", "space_group": "Pm-3m", "share_of_atoms": 0.143, "formation_energy_eV_per_atom": -2.06, "structure_is_from": "the Materials Project"}], "energy_above_that_mixture_meV_per_atom": 6}, "notes_on_the_results": {"notes": ["Through its 4 Br and 2 Cl, Cd shares corners with 4 Cd (Cd–Cl/Br–Cd 180°). That count leaves out Cs.", "No moments survive from a start with parallel spins.", "The band gap is indirect, from the zone-boundary point k = (0.5, 0.5, 0) to Γ. The least direct gap lies at Γ. Here k is in the reciprocal axes of the conventional cell."], "on_the_method": {"known_error": "On compounds with a large volume per atom in our tests, it missed measured formation enthalpies by 0.06 eV per atom and volumes by 1.7% on average. Its competing phases and elements may have used any of our builds. Put on one zero, their energies agreed within 0.13 meV per atom in nine of ten, but about one magnetic run in fifty ended in another state."}}, "run_times": {"relaxation_and_ground_state": ["The learned potential PET-MAD, first guess at the structure, which DFT may not use (7 atoms): 19 s on 4 vCPUs (AMD EPYC).", "r²SCAN+rVV10 single point (7 atoms, 36 k-points, spin-polarised): 14 s on 4 vCPUs (Intel Xeon).", "r²SCAN+rVV10 relaxation (7 atoms, 36 k-points, 6 steps): 20 s on 4 vCPUs (Intel Xeon).", "r²SCAN+rVV10 relaxation (7 atoms, 147 k-points, 2 steps): 10 s on 16 vCPUs (Intel Xeon).", "r²SCAN+rVV10 single point with band energies, 3 runs (7 atoms, 36 k-points): from 11 s (bands at 15 k-points) to 20 s (bands at 63 k-points) on 4 vCPUs (Intel Xeon), summing to 44 s.", "Together these used 9.1 vCPU-minutes."]}}